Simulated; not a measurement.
{"formula": "Pr3AsS5Cl2", "space_group": "Cc", "property": "surface energy and band edges", "of": {"face": "(1 1 0)", "terminations": ["S, with As at 0.25 Å beneath it as cut", "Cl, with Pr at 0.29 Å beneath it as cut"]}, "method": {"name": "r²SCAN on a slab", "program": "our DFT code"}, "notes": ["The slab's two sides differ, so its energy and stress are their means, and any pair of numbers is in the order of the terminations.", "The slab is bare and stoichiometric. A learned potential (PET-OMat) chose its cut.", "The remaining notes are on the crystal's structure and ground state.", "Pr is calculated as trivalent, with its 4f electrons held in the core, so their moment and levels are left out. Its PAW file is pslibrary's, regenerated with an added f projector that was set by agreement with VASP.", "The gap in r²SCAN is usually too narrow, but the 4f levels that are left out, above all Pr's and Tb's, can really lie inside a wide gap, and make the real one narrower still."], "caution": "Some of these results are doubtful; see the notes after them.", "values": {"mean_surface_energy_J_per_m2": null, "ionisation_energy_eV": null, "electron_affinity_eV": null}, "structure": {"cell": {"a": 22.158, "b": 6.982, "c": 7.1, "beta": 98.95}, "sites": [["Pr", "4a", 0, 0.2025, 0], ["Pr", "4a", 0.1533, 0.208, 0.6494], ["Pr", "4a", 0.2997, 0.2105, 0.1339], ["As", "4a", 0.4536, 0.1902, 0.9435], ["S", "4a", 0.0304, 0.4235, 0.6646], ["S", "4a", 0.0736, 0.0546, 0.3287], ["S", "4a", 0.2295, 0.0553, 0.3947], ["S", "4a", 0.3864, 0.0499, 0.4705], ["S", "4a", 0.4187, 0.4164, 0.1294], ["Cl", "4a", 0.1606, 0.3925, 0.0153], ["Cl", "4a", 0.2845, 0.3993, 0.7682]], "relaxed_in": "r²SCAN", "starting_structure": "a calculated one from the Materials Project", "slab": {"atoms": 66, "thickness_A": 20.0, "surface_cell": {"a": 7.1, "b": 11.62, "gamma": 98.5}}}, "ground_state": {"method": "r²SCAN", "program": "our DFT code", "energy_above_hull_meV_per_atom": 0, "magnetic_order_without_4f_moments": "none"}, "notes_on_the_results": {"notes": ["As cut, the slab has an electric field inside, from a polar cut or from charge that passes between its sides, and it wasn't relaxed. Another termination of this face needn't have one. Such a field tilts a slab's levels, and makes its energy depend on its thickness. So its figures are unreliable, and none is given as a value.", "The cut breaks 6.1 Pr–Cl (2.88 to 3.19 Å), 4.9 Pr–S (2.90 to 3.03 Å) and 1.2 As–S (2.27 Å) bonds per nm², besides 2.5 Pr–As (3.56 Å) contacts, for the two new faces together."], "on_the_method": {"known_error": "None applies, since it gives no value."}}, "run_times": {"this_property": ["The learned potential PET-OMat, first guess at the structure, which DFT may not use (22 atoms): 10 s on 4 vCPUs (Intel Xeon).", "The learned potential PET-OMat, screening and relaxations of candidate slabs, 6 runs (at most 128 atoms): from 71 s (1 face) to 7.3 min (14 faces) on 16 vCPUs (AMD EPYC), summing to 17 min.", "Our DFT code, r²SCAN single point, 29 runs: from 22 s (44 atoms, 16 k-points) to 9.1 min (132 atoms, 20 k-points, cell with vacuum) on 16 vCPUs (AMD EPYC), summing to 54 min.", "Our DFT code, r²SCAN single point, 6 runs (22 atoms): from 23 s to 34 s (both of those: 24 k-points) on 4 vCPUs (AMD EPYC), summing to 2.8 min.", "Our DFT code, r²SCAN relaxation in a fixed cell, 4 runs (3 k-points, cell with vacuum): from 57 s (66 atoms, 6 steps) to 2.0 min (110 atoms, 9 steps) on 16 vCPUs (AMD EPYC), summing to 5.8 min.", "Our DFT code, r²SCAN single point with band energies, 2 runs (110 atoms, 3 k-points, bands at 11 k-points, cell with vacuum): 2.7 to 3.0 min each on 16 vCPUs (AMD EPYC).", "Our DFT code, r²SCAN single point with band energies, 2 runs (22 atoms, bands at 1 k-point): 19 s (15 k-points) and 21 s (25 k-points) on 4 vCPUs (AMD EPYC).", "Our DFT code, HSE06 single point with band energies (22 atoms, 25 k-points, bands at 3 k-points): 4.2 min on 32 vCPUs (AMD EPYC).", "Our DFT code, HSE06 single point, 2 runs (66 atoms, 2 k-points, cell with vacuum): 11 to 14 min each on 32 vCPUs (AMD EPYC).", "Together these used 38 vCPU-hours.", "These runs were for 12 cuts of its faces together."]}}